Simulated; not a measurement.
{"formula": "La2CoIrO6", "space_group": "P2_1/c", "property": "surface energy and work function", "of": {"face": "(0 0 1)", "terminations": ["La2O2, with 2 O at 1.61 Å beneath it as cut", "2 O, with CoIr at 0.34 Å beneath it as cut"]}, "method": {"name": "r²SCAN on a slab", "program": "The DFT code (and the DFT code for the ground state's spin–orbit coupling)", "known_error": "In our r²SCAN tests on four faces of Fe and Ni, work functions were 0.25 to 1.0 eV too low, and Fe's mean surface energy matched measurement; other magnets' are untested."}, "notes": ["The slab was started in the crystal's magnetic order, and no other was tried at the face.", "The surface stress is rough: in our test on one face of a metal, it went from 0.8 to 1.9 N/m with the mesh and the thickness.", "The moments are sizes, for each element's outermost atoms, however deep those lie. Each is within a sphere whose radius is about 0.4 of its atom's shortest bond, so a change in that bond at the face changes the value by that alone.", "The cut breaks 18.8 La–O (2.42 to 2.72 Å), 3.1 Co–O (2.01 Å) and 3.1 Ir–O (2.01 Å) bonds per nm², for the two new faces together.", "The slab's two sides differ, so its energy and stress are their means, and any pair of numbers is in the order of the terminations.", "The slab's atoms weren't shaken in DFT, so any distortion that orders the orbitals at the face may have been missed. In our tests with a U on six faces whose ions have a choice of orbitals, shaking lowered two surface energies, by 12 and 23%.", "The slab is bare and stoichiometric. A learned potential (PET-OMat) chose its cut and starting positions, from which r²SCAN relaxed it, with its middle held. A reconstruction may have been missed, and no other thickness was tried.", "The values leave out spin–orbit coupling.", "The remaining notes are on the crystal's structure and ground state.", "The ground state's two gaps alone don't show whether spin–orbit coupling has inverted the bands.", "Without a U, r²SCAN can turn an insulating oxide or halide with moments into a metal.", "The magnetic orders were compared without spin–orbit coupling, which is strong on Ir, and can change which is lowest.", "r²SCAN can give a metal moments that are too large, or that the real one lacks, and can choose the wrong order."], "caution": "Some of these results are doubtful; see the notes after them.", "values": {"mean_surface_energy_J_per_m2": 1.47, "work_function_eV": [2.34, 4.92], "mean_tensile_surface_stress_averaged_over_directions_N_per_m": 1.7, "outer_atoms_move_out_from_slab_middle_A": [{"O": {"least": 0.12, "greatest": 0.22}, "La": -0.21}, {"O": -0.29}], "moment_within_spheres_of_topmost_atoms_μB": [{"Co": 2.53, "Ir": 0.08}, {"Co": 2.55, "Ir": 0.71}], "their_moment_within_spheres_in_the_crystal_μB": [{"Co": 2.61, "Ir": 0.43}, {"Co": 2.61, "Ir": 0.43}]}, "structure": {"cell": {"a": 5.496, "b": 5.803, "c": 9.506, "beta": 124.78}, "sites": [["La", "4e", 0.2328, 0.055, 0.7484], ["Co", "2a", 0, 0, 0], ["Ir", "2d", 0.5, 0, 0.5], ["O", "4e", 0.1584, 0.203, 0.4543], ["O", "4e", 0.265, 0.7043, 0.4588], ["O", "4e", 0.33, 0.0216, 0.2494]], "relaxed_in": "r²SCAN", "starting_structure": "a calculated one from the Materials Project", "slab": {"atoms": 40, "thickness_A": 15.6, "surface_cell": {"a": 5.5, "b": 5.8, "gamma": 90.0}}}, "ground_state": {"method": "r²SCAN", "program": "The DFT code, and the DFT code for spin–orbit coupling, in r²SCAN's locally collinear form", "energy_above_hull_meV_per_atom": 27, "magnetic_order": "ferromagnetic"}, "notes_on_the_results": {"notes": ["In r²SCAN+U (U = 2.3 eV on Co) the crystal has a gap of 0.20 eV. Here it's relaxed and cut without the U, which our slabs keep only for closed shells, or for magnets with a clear gap. The slab's d or f electrons may still have settled in other orbitals than the crystal's, which isn't checked directly.", "The remaining notes are on the crystal's structure and ground state.", "The run with the coupling has a gap of 0.16 eV, and the ground state has none without it, where one under 0.05 eV counts as none. With the coupling, single spins ended up to 41° from their starting order and axis, so its changes include that.", "With spin–orbit coupling, Ir's spin density can point many ways within each atom, and r²SCAN has no unique form for that. The run with it takes the locally collinear form, which follows the spin's direction at each point. The gap and Ir's spin can depend strongly on that choice, and on the code. The projected form, which is the DFT code's default and takes only the spin along one axis, tends to give narrower gaps, and the multicollinear form wider ones. None is known to be the most accurate."]}, "run_times": {"this_property": ["The learned potential PET-OMat, first guess at the structure, which DFT may not use (20 atoms): 9 s on 4 vCPUs (AMD EPYC).", "The learned potential PET-OMat, screening and relaxations of candidate slabs, 4 runs (at most 96 atoms): from 1.7 min (1 face) to 9.7 min (14 faces) on 16 vCPUs, summing to 15 min.", "r²SCAN relaxation in a fixed cell (80 atoms, 20 k-points, spin-polarised, cell with vacuum, 7 steps): 20 s on one H100 GPU.", "r²SCAN relaxation in a fixed cell, 4 runs (spin-polarised, cell with vacuum): from 7.0 min (40 atoms, 49 k-points, 7 steps) to 11 min (40 atoms, 35 k-points, 7 steps) on 16 vCPUs, summing to 35 min.", "r²SCAN single point, 7 runs (spin-polarised): from 2.1 min (20 atoms, 840 k-points) to 9.5 min (80 atoms, 35 k-points, cell with vacuum) on 16 vCPUs, summing to 37 min.", "r²SCAN single point (20 atoms, 840 k-points, spin-polarised): 6 s on one H100 GPU.", "r²SCAN single point with band energies (40 atoms, 70 k-points, bands at 29 k-points, spin-polarised, cell with vacuum): 11 min on 16 vCPUs (AMD EPYC).", "Together these used 26 vCPU-hours and 26 s of an H100.", "These runs were for 5 cuts of its faces together."]}}